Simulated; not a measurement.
{"formula": "SrTiO3", "space_group": "Pm-3m", "property": "relaxed structure and ground state", "method": {"name": "PBE", "program": "VASP 6.6.1", "in_general": "The crystal is relaxed with density functional theory in VASP, a plane-wave PAW code, using PBE, a GGA functional, with spin. DFT starts from a learned potential's guess (PET-MAD or PET-OMat) where that lies near the starting structure, and from the starting structure too where the guess goes far. A few collinear magnetic orders are tried wherever a moment survives, and the relaxation keeps the starting symmetry unless such an order lowers it. All this is at 0 K, for perfectly ordered crystals, without zero-point energy, spin–orbit coupling, a Hubbard U or long-range dispersion forces. VASP gives the energies, forces and stresses, and our own optimiser moves the atoms and the cell, with the stress corrected for the finite cutoff."}, "values": {"volume_Å3_per_atom": 12.19, "density_g_per_cm3": 5.0, "formation_energy_eV_per_atom": -3.142, "band_gap_eV": 1.83, "least_direct_gap_eV": 2.19, "magnetic_order": "none"}, "structure": {"cell": {"a": 3.935}, "sites": [["Sr", "1a", 0, 0, 0], ["Ti", "1b", 0.5, 0.5, 0.5], ["O", "3c", 0, 0.5, 0.5]], "relaxed_in": "PBE", "starting_structure": "a measured one from the Crystallography Open Database", "before_relaxation": {"space_group": "Pm-3m", "cell": {"a": 3.905}, "sites": [["Sr", "1a", 0, 0, 0], ["Ti", "1b", 0.5, 0.5, 0.5], ["O", "3c", 0, 0.5, 0.5]]}}, "measured": ["Measured at an unlisted temperature: a = 3.905 Å (Longo et al., Physical Chemistry Chemical Physics, 2010; COD 7212245). The relaxed volume is 2.3% larger."], "notes_on_the_results": {"notes": ["Relaxed SrTiO₃: space group Pm-3m, 5 atoms in the primitive cell, 12.19 Å³ per atom, 5.00 g/cm³", "Neighbours: Sr has 12 O at 2.78 Å [SrO₁₂ cuboctahedron]. Ti has 6 O at 1.97 Å [TiO₆ octahedron]. O has 2 Ti at 1.97 Å (180° apart) and 4 Sr at 2.78 Å. The shortest Sr–Ti distance is 3.41 Å, Sr–Sr 3.94 Å and Ti–Ti 3.94 Å.", "Formation energy: −3.142 eV per atom, from fcc Sr (space group Fm-3m), hcp Ti (space group P6_3/mmc) and O₂ molecules.", "Magnetism: no moments survive from a start with parallel spins.", "Band gap (PBE): 1.83 eV, indirect, from R to Γ. The least direct gap is 2.19 eV, at Γ."]}, "run_times": {"this_calculation": ["VASP, PBE single point, 2 runs (5 atoms): 20 s (5×5×5 k-mesh, spin-polarised, light settings) and 27 s (500 k-points) on 16 vCPUs (AMD EPYC).", "The learned potential PET-OMat, finite-difference Hessian to precondition DFT's relaxation (5 atoms): 10 s on 4 vCPUs (Intel Xeon).", "VASP, PBE relaxation (5 atoms, 5×5×5 k-mesh, 2 steps): 45 s on 16 vCPUs (AMD EPYC).", "VASP, PBE single point with band energies (5 atoms, 128 k-points, bands at 49 k-points): 18 s on 16 vCPUs (AMD EPYC).", "Together these used 30 vCPU-minutes."]}}